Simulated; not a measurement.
{"formula": "YGe", "space_group": "Cmcm", "property": "plasma frequency and Fermi velocity", "method": {"name": "r²SCAN", "program": "The DFT code and BoltzTraP2 26.3.1", "known_error": "In our tests on 28 metals, its plasma frequencies missed the measured ones by 13% in the median and were mostly too high, most of all in the magnets Fe and FeSn, at 1.7 and 2.6 times the measured."}, "notes": ["BoltzTraP2 interpolated the bands from 478 irreducible k-points. The sums over the Fermi surface are at 300 K, without spin–orbit coupling. The plasma frequency is Drude's, unscreened. All electrons are taken to have one mean free path λ, which isn't calculated. Correlations that make electrons heavier are left out.", "These are the figures of the magnetic order that is given, and can change much with that order.", "The remaining notes are on the crystal's structure and ground state.", "A crystal with this formula and space group has been made, but this one began from another, predicted structure, and needn't have the same arrangement of atoms."], "caution": "The crystal's structure or ground state is in some doubt; see the notes after the results.", "structure": {"cell": {"a": 4.314, "b": 13.108, "c": 6.464}, "sites": [["Y", "4c", 0, 0.0469, 0.25], ["Y", "4c", 0, 0.7769, 0.25], ["Ge", "8f", 0, 0.3975, 0.0471]], "relaxed_in": "r²SCAN", "starting_structure": "a calculated one from the Alexandria database"}, "values": {"plasma_frequency_eV": 3.48, "rms_fermi_velocity_1e5_m_per_s": 4.87, "resistivity_times_mean_free_path_1e-16_ohm_m2": 20.9, "lowest_plasma_frequency_eV": 2.65, "highest_plasma_frequency_eV": 4.29, "resistivity_times_mean_free_path_along_best_axis_1e-16_ohm_m2": 14.9, "resistivity_times_mean_free_path_along_worst_axis_1e-16_ohm_m2": 32.0, "spin_polarisation_of_current_percent": -4}, "ground_state": {"method": "r²SCAN", "program": "dft", "energy_above_hull_meV_per_atom": 28, "magnetic_order": "ferromagnetic", "kind_of_order_is_decided_in_this_method": false}, "notes_on_the_results": {"notes": ["The plasma frequency is 4.29 eV along c, 3.29 along b and 2.65 along a, with a root mean square of 3.48.", "The resistivity times λ is 14.9 × 10⁻¹⁶ Ω m² along c, 22.1 along b and 32.0 along a, with a harmonic mean of 20.9.", "The mean plasma frequency is 2.41 eV for the majority spin and 2.51 eV for the minority spin, which add in squares. In these sums the two spins have 0.18 and 0.27 states per eV and atom, with root-mean-square velocities of 5.30 and 4.56 × 10⁵ m/s. With one relaxation time, the current's spin polarisation is 4%, in favour of the minority spin.", "The remaining notes are on the crystal's structure and ground state.", "The crystal lies 28 meV per atom above another structure of this formula, one from the Materials Project in space group Cmcm too but with its atoms arranged differently.", "DFT often gives a metal weak moments that the real one lacks, so this one's may not be real."]}, "run_times": {"this_property": ["r²SCAN single point with band energies, 5 runs (8 atoms, 480 k-points, spin-polarised): from 25 s (bands at 83 k-points) to 40 s (bands at 192 k-points) on 16 vCPUs (AMD EPYC), summing to 2.5 min.", "BoltzTraP2, band interpolation and Boltzmann transport, 3 runs (8 atoms, 8 bands): from 5 s (83 irreducible k-points) to 7 s (478 irreducible k-points) on 4 vCPUs (Intel Xeon), summing to 18 s.", "Together these used 42 vCPU-minutes."]}}